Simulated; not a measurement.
{"material": "amorphous Ge₂₆S₅₈Te₁₆", "family": "selector and phase-change alloys", "design": {"base": "S", "second": "Ge", "second_percent": 26, "third": "Te", "third_percent": 16, "fourth": null, "fourth_percent": 0}, "nominal_atomic_percent": {"Ge": 26.0, "S": 58.0, "Te": 16.0}, "method": "One cell of this glass, which learned potentials quenched from the melt and DFT then relaxed. One cell's values scatter about the glass's. The melts were cooled under a load, which was chosen to bring six trial glasses near their measured densities. So fast a quench leaves more disorder than a real glass has, and the composition may really crystallise or unmix. VASP then calculated the cells in r²SCAN+rVV10 at one k-point, without spin. A learned potential proposes how the ions follow a strain or a field, and directions in which it slides are pinned. That can leave one cell's modulus a fifth too high. The moduli are Voigt's averages, an upper bound. Neighbours are counted within 0.4 Å of the sum of their covalent radii but not across four-membered rings, and their means are over the atoms. The mean bond length averages each kind of bond's median. The formation energy is from the elements' crystals and molecules, with no correction. The electrons' responses are plain r²SCAN's. The spectrum is of independent electrons on a finer mesh, with the empty bands raised by HSE06's shift. Tauc's line is fitted where α is 100,000 to 400,000 per cm. The index is at 1550 nm, from that spectrum alone. The index leaves out the defects' absorption, below the Tauc gap or under 0.25 eV in r²SCAN. A nearly gapless cell's index can be a fifth from the others'.", "check_against_measurements": {"summary": "Against measurements on chalcogenide films and glasses, this method's mean error, and its root-mean-square error in a change, were: density 3% low and 4% (32 cases, and 1 with no value); Young's modulus 14% low and 20% (32 cases); index 7% high and 11% (18 cases); dielectric constant κ 4% high and 24% (8 cases, and 2 with no value); Tauc gap 22% low and 29% (27 cases). Over amorphous materials of all sorts, they were 1% high and 2% for 50 bond lengths, and 1% high and 13% for 53 coordination numbers. Between like materials the Tauc gap did no better than predicting no change. There were too few cases to judge dielectric constant κ. No formation energy or thermal conductivity was compared.", "properties": {"density": {"bar": "met", "least_change_taken_as_resolved": "10%"}, "Young's modulus": {"bar": "missed, with an error in a change of 20%, against a bar of 13% and 44% for predicting no change", "least_change_taken_as_resolved": "22%"}, "refractive index": {"bar": "missed, with an error in a change of 11%, against a bar of 3.5% and 22% for predicting no change", "least_change_taken_as_resolved": "13%"}, "mean bond length": {"bar": "missed, with an error in a change of 2.7% among films, against a bar of 2% and 22% for predicting no change", "least_change_taken_as_resolved": "4%"}, "mean coordination number": {"bar": "missed, with an error in a change of 13% (15% among films), against a bar of 10% and 69% for predicting no change", "least_change_taken_as_resolved": "17%"}}, "failed": {"Tauc gap, between like materials": "an error in a change of 29%, against a bar of 9% and 24% for predicting no change"}}, "atoms_in_the_cell": {"Ge": 26, "S": 58, "Te": 16}, "density_g_per_cm3": 3.327, "youngs_modulus_gpa": 12.262, "mean_coordination": 2.54, "mean_bond_length_angstrom": 2.306, "formation_energy_ev_per_atom": -0.211, "static_dielectric_constant": 8.295, "refractive_index": 2.343, "tauc_gap_ev": 1.674, "bulk_modulus_gpa": 10.931, "shear_modulus_gpa": 4.669, "electronic_dielectric_constant": 5.41, "hse06_gap_between_levels_at_gamma_ev": 1.866, "failures": [], "structure_from_the_learned_potential": {"cubic_cell_side_angstrom": 14.219, "positions_angstrom": {"Ge": [[12.318, 13.542, 13.255], [5.099, 3.636, 2.575], [2.393, 5.686, 13.356], [7.198, 3.568, 5.339], [11.647, 11.499, 8.778], [13.848, 10.755, 6.95], [12.436, 6.902, 3.585], [7.831, 5.929, 7.752], [7.817, 8.465, 1.015], [6.481, 7.5, 9.728], [1.072, 4.621, 10.101], [13.266, 6.099, 12.816], [3.806, 0.043, 10.109], [12.269, 8.448, 10.463], [10.153, 8.403, 2.585], [0.063, 4.801, 1.676], [0.007, 12.145, 1.331], [10.291, 1.712, 5.33], [0.002, 7.57, 8.456], [1.409, 13.598, 12.737], [5.465, 5.829, 0.793], [3.958, 2.016, 5.328], [9.869, 14.154, 0.458], [12.318, 3.722, 4.568], [2.284, 1.708, 8.331], [8.458, 5.027, 10.947]], "S": [[10.431, 3.055, 3.549], [5.322, 3.644, 0.358], [7.13, 3.008, 3.212], [7.646, 7.005, 11.556], [4.341, 2.011, 9.133], [8.318, 1.972, 6.393], [7.93, 8.14, 8.132], [10.445, 13.74, 5.134], [12.154, 2.424, 6.368], [10.635, 6.238, 2.454], [14.054, 3.195, 3.232], [12.019, 7.231, 8.604], [1.391, 5.842, 8.246], [0.194, 6.837, 2.567], [8.303, 1.479, 0.481], [1.107, 14.017, 0.71], [4.744, 5.81, 2.915], [1.938, 2.308, 6.231], [2.151, 13.74, 8.721], [11.705, 7.647, 12.466], [6.308, 9.47, 13.977], [1.986, 4.16, 0.723], [8.049, 8.797, 3.246], [10.904, 10.223, 10.46], [3.083, 0.749, 12.165], [6.842, 3.505, 11.416], [11.624, 10.644, 6.702], [7.774, 1.004, 9.302], [4.163, 7.036, 13.69], [12.643, 4.646, 0.172], [7.634, 6.263, 0.656], [13.832, 11.842, 8.898], [1.075, 11.762, 5.559], [12.892, 12.557, 3.052], [12.469, 5.75, 5.476], [10.044, 4.621, 12.437], [13.727, 14.202, 11.677], [9.48, 12.435, 1.829], [11.9, 9.073, 3.77], [0.266, 8.709, 10.34], [1.314, 10.35, 1.582], [11.913, 0.803, 0.657], [0.609, 2.524, 9.512], [12.78, 11.501, 13.988], [8.062, 5.611, 5.575], [9.337, 4.769, 8.913], [5.227, 12.625, 10.195], [1.906, 11.477, 12.331], [10.177, 13.311, 12.573], [5.833, 5.603, 8.72], [0.857, 7.259, 13.333], [13.274, 4.867, 10.966], [3.397, 2.349, 3.188], [10.591, 13.422, 8.958], [0.581, 8.74, 6.655], [5.122, 3.733, 6.146], [9.872, 9.126, 0.488], [2.892, 4.748, 11.386]], "Te": [[8.453, 13.503, 3.719], [14.208, 13.699, 4.687], [7.669, 11.139, 12.814], [3.833, 13.17, 3.029], [4.591, 10.368, 7.965], [8.147, 12.898, 9.246], [4.478, 8.976, 10.318], [3.169, 9.128, 4.254], [10.694, 2.521, 11.502], [8.082, 1.466, 11.711], [5.041, 10.719, 2.995], [5.016, 13.898, 5.497], [4.805, 8.208, 6.189], [5.74, 13.085, 12.967], [6.239, 0.123, 1.324], [3.179, 11.028, 0.169]]}}, "structure_relaxed_by_dft": {"cubic_cell_side_angstrom": 14.244, "positions_angstrom": {"Ge": [[12.309, 13.58, 13.232], [5.202, 3.644, 2.59], [2.46, 5.642, 13.363], [7.291, 3.614, 5.362], [11.566, 11.488, 8.838], [13.747, 10.752, 6.962], [12.533, 6.988, 3.508], [7.819, 6.03, 7.766], [7.846, 8.559, 1.026], [6.45, 7.551, 9.782], [1.069, 4.61, 10.126], [13.325, 6.082, 12.847], [3.782, 14.229, 10.08], [12.245, 8.454, 10.556], [10.237, 8.511, 2.526], [0.152, 4.82, 1.678], [14.231, 12.273, 1.355], [10.39, 1.776, 5.339], [14.187, 7.583, 8.517], [1.393, 13.615, 12.734], [5.558, 5.827, 0.761], [4.055, 1.991, 5.345], [9.876, 14.224, 0.448], [12.403, 3.799, 4.558], [2.297, 1.704, 8.308], [8.493, 5.051, 10.961]], "S": [[10.529, 3.093, 3.531], [5.433, 3.625, 0.365], [7.253, 3.056, 3.225], [7.633, 6.995, 11.607], [4.367, 1.952, 9.101], [8.45, 2.067, 6.455], [7.922, 8.229, 8.202], [10.519, 13.819, 5.181], [12.262, 2.518, 6.373], [10.763, 6.345, 2.321], [14.151, 3.239, 3.251], [11.988, 7.214, 8.708], [1.389, 5.893, 8.312], [0.292, 6.874, 2.535], [8.306, 1.521, 0.458], [1.127, 14.098, 0.679], [4.811, 5.822, 2.885], [2.022, 2.372, 6.214], [2.113, 13.752, 8.673], [11.745, 7.629, 12.581], [6.285, 9.466, 13.989], [2.082, 4.156, 0.752], [8.15, 8.87, 3.265], [10.871, 10.216, 10.562], [3.015, 0.772, 12.092], [6.887, 3.507, 11.472], [11.512, 10.607, 6.764], [7.682, 0.91, 9.307], [4.251, 6.985, 13.629], [12.75, 4.604, 0.185], [7.721, 6.331, 0.68], [13.755, 11.862, 8.901], [0.958, 11.671, 5.521], [12.892, 12.786, 3.056], [12.5, 5.852, 5.422], [10.109, 4.548, 12.409], [13.737, 14.18, 11.64], [9.542, 12.518, 1.864], [12.018, 9.162, 3.703], [0.207, 8.772, 10.378], [1.246, 10.444, 1.643], [11.927, 0.874, 0.569], [0.606, 2.529, 9.48], [12.814, 11.564, 14.029], [8.089, 5.698, 5.59], [9.301, 4.789, 8.899], [5.174, 12.581, 10.233], [1.927, 11.476, 12.407], [10.163, 13.307, 12.607], [5.814, 5.668, 8.707], [0.925, 7.226, 13.3], [13.288, 4.852, 10.989], [3.518, 2.324, 3.194], [10.497, 13.399, 9.056], [0.461, 8.723, 6.683], [5.204, 3.732, 6.162], [9.871, 9.277, 0.449], [2.909, 4.643, 11.409]], "Te": [[8.527, 13.573, 3.763], [0.077, 13.737, 4.716], [7.555, 11.147, 12.779], [3.957, 13.099, 3.034], [4.408, 10.17, 7.957], [8.048, 12.82, 9.379], [4.365, 8.915, 10.38], [3.021, 9.027, 4.265], [10.704, 2.497, 11.365], [8.084, 1.434, 11.689], [4.993, 10.545, 3.083], [5.053, 13.871, 5.557], [4.458, 7.93, 6.26], [5.682, 13.153, 13.073], [6.255, 0.087, 1.378], [3.151, 11.066, 0.246]]}}, "run_times": ["melt and quench on a learned NEP in LAMMPS, and an anneal on PET-MAD-S 1.6, 6 runs (100 atoms): 1,332 to 1,372 s each on 4 vCPUs (AMD EPYC).", "r²SCAN+rVV10 relaxation in VASP, 6 runs (100 atoms): 454 to 1,043 s each on 16 vCPUs (AMD EPYC, Intel Xeon).", "r²SCAN response to a field in VASP, 4 runs (100 atoms): 1,489 to 3,418 s each on 16 vCPUs (AMD EPYC, Intel Xeon).", "r²SCAN+rVV10 force constants in VASP, 4 runs (100 atoms): 488 to 797 s each on 16 vCPUs (AMD EPYC, Intel Xeon).", "r²SCAN+rVV10 elastic constants in VASP, 6 runs (100 atoms): 660 to 2,412 s each on 16 vCPUs (AMD EPYC, Intel Xeon).", "HSE06 levels in VASP, 4 runs (100 atoms): 179 to 218 s each on 16 vCPUs (AMD EPYC, Intel Xeon).", "r²SCAN optical spectrum in VASP, 4 runs (100 atoms): 367 to 745 s each on 16 vCPUs (AMD EPYC, Intel Xeon)."]}